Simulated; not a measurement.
{"formula": "YCu", "space_group": "Pm-3m", "property": "phonon-limited electrical resistivity", "method": {"name": "Harmonic phonons and their coupling to the electrons by linear response in r²SCAN, without spin–orbit coupling, and then the Boltzmann equation, whose result our own script scales to the converged plasma energy", "program": "dft", "known_error": "In our tests it gave 0.35 to 1.6 times the measured resistivities of 37 compounds, and typically 0.85 times."}, "notes": ["The mesh of phonons stands for a supercell 15 Å wide. The electrons' smearing of 0.4 eV, with which the phonons were calculated, can hide a weak charge-density wave. For the sums over the Fermi surface, the phonons and their coupling were interpolated onto a much denser mesh.", "The wire is a square one along an edge of the cubic cell, whose walls scatter every electron diffusely. Wires in other directions may differ: in our two tests on cubic metals, they gave up to 7% more in NiAl, and about twice as much in ReO₃.", "In our tests on 20 superconductors, λ in r²SCAN was typically 1.5 times the value inferred from experiment.", "The remaining notes are on the crystal's structure and ground state.", "A real form can lie above another if it is made at high pressure or temperature. DFT can also misrank two forms, as r²SCAN puts rutile above anatase, and hcp Co above bcc."], "caution": "Some of these results are doubtful; see the notes after them.", "structure": {"cell": {"a": 3.463}, "sites": [["Y", "1a", 0, 0, 0], ["Cu", "1b", 0.5, 0.5, 0.5]], "relaxed_in": "r²SCAN", "starting_structure": "a calculated one from the Materials Project"}, "values": {"resistivity_300K_microohm_cm": 19, "resistivity_rise_300K_percent_per_K": 0.35, "resistivity_77K_microohm_cm": 4.0, "resistivity_of_8nm_wire_along_best_of_three_axes_300K_microohm_cm": 27, "current_weighted_mean_free_path_300K_nm": 6.2, "drude_lifetime_300K_fs": 8.8, "electronic_thermal_conductivity_by_wiedemann_franz_300K_W_per_m_K": 38, "plasma_energy_eV": 5.4, "root_mean_square_fermi_speed_1e6_m_per_s": 0.65, "states_of_both_spins_at_fermi_level_per_eV_per_atom": 0.53, "electron_phonon_coupling_lambda": 0.42, "transport_electron_phonon_coupling": 0.49, "phonon_energy_below_which_half_of_the_transport_coupling_lies_meV": 8.9, "phonon_energy_below_which_half_of_the_resistivity_at_77K_lies_meV": 8.4}, "ground_state": {"method": "r²SCAN", "program": "dft", "energy_above_hull_meV_per_atom": 21, "magnetic_order": "none"}, "notes_on_the_results": {"notes": ["In μΩ cm, the resistivity is 1207 times the transport coupling, λ_tr, over the square of the plasma energy in eV, times 0.98 for how fully 300 K excites the phonons, and times 0.96 for the rest: the current favours the states that scatter least, and the bands change within kT of the Fermi level. The rise with temperature and the value at 77 K are by Ziman's formula, which at 77 K lay 10 to 80% above the full Boltzmann equation in our tests.", "The mean free path isn't scaled to the converged plasma energy, and its convergence with the mesh for the Fermi surface wasn't checked. With an eighth of the points on the mesh for the Fermi surface, the resistivity comes out 1% lower, and the wire's differs by 2%. The full mesh's density of states is within 3% of the converged one. The phonons' own mesh wasn't refined. At q = (0.5, 0, 0) and q = (0.5, 0.5, 0) in the reciprocal axes of the cell that is given, where a distortion would double the primitive cell, the phonons are merely interpolated, so an instability there could be missed.", "The remaining notes are on the crystal's structure and ground state.", "The crystal lies 21 meV per atom above another structure of this formula, one from the Materials Project in space group Pnma."]}, "run_times": {"this_property": ["r²SCAN single point (2 atoms, 256 k-points): 4 s on 4 vCPUs (AMD EPYC).", "r²SCAN relaxation, 2 runs (2 atoms, 2 steps): 6 s (2,000 k-points) and 6 s (5,324 k-points) on 4 vCPUs (AMD EPYC).", "r²SCAN DFPT electron–phonon coupling with its ground state, Boltzmann resistivity and Eliashberg equations (2 atoms, 1,458 k-points, 54-point q-mesh, 27,648-point fine k- and q-mesh): 4.7 min on 16 vCPUs (AMD EPYC).", "Together these used 77 vCPU-minutes."]}}